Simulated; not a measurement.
{"formula": "ScPO4", "space_group": "P6_3mc", "property": "lattice thermal conductivity", "of": {"temperature_K": 300}, "method": {"name": "the phonons' Boltzmann equation with three-phonon, four-phonon and isotope scattering, and wave-like tunnelling between branches, on forces from r²SCAN", "program": "The DFT code, phono3py 4.13 and FourPhonon 1.3, with our own scripts for the force constants", "known_error": "In our tests near 300 K, some in PBEsol, crystals that were too anharmonic for this method or had imaginary modes came out at 0.3 to 4 times the measured value."}, "notes": ["The crystal is taken as perfectly ordered, and any mixing of its elements on one kind of site, as in a solid solution, would usually lower the conductivity, and greatly if their masses differ widely.", "An element's sites are numbered in the order in which the structure lists them.", "Wavevectors q are in the reciprocal axes of the conventional cell.", "The remaining notes are on the crystal's structure and ground state.", "The gap in r²SCAN is typically 20 to 30% too narrow, by our tests."], "caution": "Some of these results are doubtful; see the notes after them.", "structure": {"cell": {"a": 5.696, "c": 9.265}, "sites": [["Sc", "2b", "1/3", "2/3", 0], ["P", "2b", "1/3", "2/3", 0.3759], ["O", "2b", "1/3", "2/3", 0.2108], ["O", "6c", 0.4796, 0.5204, 0.431]], "relaxed_in": "r²SCAN", "starting_structure": "a calculated one from the Open Quantum Materials Database"}, "values": {"conductivity_W_per_m_K": null}, "ground_state": {"method": "r²SCAN", "program": "dft", "energy_above_hull_meV_per_atom": 153, "magnetic_order": "none"}, "notes_on_the_results": {"notes": ["The conductivity isn't settled, since at 300 K the calculated widths of its phonons are on average 60.7% of their frequencies, counting none as over 100%, and we trust this perturbation theory only up to 8%. Without four-phonon scattering, whose calculated rates are unsure once they are so high, the mean width would be 31.2%. The fitted force constants give no imaginary phonon.", "The solution itself came to 2.01 W/(m K), as a mean over directions. That and the figures below may be far off, and count as no values. In our tests, crystals that were too anharmonic mostly came out at 0.4 to 0.9 times their measured conductivities, but CuI at 4 times. The force constants were fitted to the forces in 90 randomly displaced supercells, with Born charges found by perturbation theory with r²SCAN.", "By direction, the solution came to 2.03 W/(m K) in the plane of a and b, and 1.97 along c. These values by direction aren't settled, since the mesh of phonons is too coarse for them.", "The heat capacity is 1.26 MJ/(m³ K). In displacements as large as classical thermal motion's, the cubic forces are 14% of the harmonic ones. The strongest bonds set that figure, which says little of a loosely held atom. Over all the modes, most of which carry little heat, the phonons' widths are on average 60.7% of their frequencies, and would be 31.2% without four-phonon scattering. Four-phonon collisions make 52% of the scattering of those that carry the heat.", "Half of the heat is carried by phonons below 211 cm⁻¹, and nine tenths below 588, in a spectrum that reaches 1206 and whose widest gap runs from 635 to 1029. Half is carried by free paths of over 0.24 nm, in modes that hold 4.9% of the heat capacity. Half is carried by phonons that are faster than 4.0 km/s, and half by those that live longer than 0.07 ps. These medians follow whichever modes still carry the heat, so more scattering can raise them.", "By frequency, 42% of the heat is carried below 200 cm⁻¹, and from there, in steps of 100 cm⁻¹, the shares are 31, 14, 1, 6 and 6%. By branch, counted from the lowest at each wavevector, the first 6 carry 1, 1, 2, 4, 1 and 1%, and the other 30 together 90%.", "These are the 8 modes with the largest shares of the heat on this mesh of 847 wavevectors, each with its number of equivalent wavevectors, its frequency, speed and lifetime, and their joint share: branch 11 at q = (3/11, 1/11, 2/7), ×24, 185 cm⁻¹, 6.0 km/s, 0.06 ps, 2.2%; branch 11 at q = (3/11, 1/11, 3/7), ×24, 199 cm⁻¹, 5.6 km/s, 0.07 ps, 2.1%; branch 12 at q = (3/11, 1/11, 3/7), ×24, 213 cm⁻¹, 4.4 km/s, 0.10 ps, 2.0%; branch 12 at q = (2/11, 1/11, 3/7), ×24, 192 cm⁻¹, 5.1 km/s, 0.07 ps, 1.8%; branch 11 at q = (2/11, 1/11, 3/7), ×24, 171 cm⁻¹, 6.3 km/s, 0.04 ps, 1.8%; branch 11 at q = (3/11, 2/11, 3/7), ×24, 217 cm⁻¹, 4.0 km/s, 0.10 ps, 1.7%; branch 12 at q = (1/11, 0, 2/7), ×12, 199 cm⁻¹, 5.6 km/s, 0.11 ps, 1.7%; branch 11 at q = (4/11, 1/11, 3/7), ×24, 224 cm⁻¹, 4.0 km/s, 0.10 ps, 1.6%. The modes nearest Γ also stand for the longer waves that the mesh misses, so their shares, and those of the lowest frequencies, depend on the mesh. The four-phonon rates are sampled at random, so the lifetime and share of a mode that is scattered mostly that way can be far off.", "It would be 20% higher without four-phonon scattering, the same with one isotope of each element, and the same by relaxation times, which treat every collision as resisting the flow. Tunnelling between modes gives 98% of it, or 2.0 W/(m K), which is left out of the shares of the heat above. In grains of 100 nm, whose walls scatter every phonon, it is 2.01 W/(m K), or 100% as much. That includes 2.0 W/(m K) of tunnelling, which was calculated again with the walls' scattering added to the modes' widths. Of the heat in those grains, tunnelling aside, half is carried below 211 cm⁻¹ and nine tenths below 588, and the lowest three branches carry 4%. Tunnelling isn't calculated again for the mean values without four-phonon scattering and with one isotope of each element, but is held at 2.0 W/(m K).", "By the fitted force constants, the lowest optical mode at Γ is 8 cm⁻¹, moving the atoms mostly perpendicular to c, with 59% of its kinetic energy on O (59% on O2), 24% on Sc and 17% on P; and the lowest mode of the waves that double the cell, at A, is 6 cm⁻¹, moving the atoms mostly perpendicular to c, with 59% of its kinetic energy on O (59% on O2), 24% on Sc and 17% on P. Under 40 cm⁻¹ the fit can be off by tens of cm⁻¹, and can hide a weak instability. A mode can be low because its atoms are heavy, so these shares needn't show which atom is held most loosely.", "At 300 K its phonons are strongly damped. Heat then also shifts their frequencies, which is left out, and can change the value by a third or more. The widths and the four-phonon share may be too high, and the conductivity too low, since the crystal has stiff bonds, with phonons up to 1206 cm⁻¹, and where such bonds swing, as in a molecular ion, this method can overstate four-phonon scattering.", "In its harmonic spectrum, by frozen waves, a mode at Γ or on the zone's boundary is too soft, beside the calculation's noise, to be sure of its frequency or that it's real.", "The remaining notes are on the crystal's structure and ground state.", "The crystal lies 153 meV per atom above another structure of this formula, a measured one (COD 9001949) in space group I4_1/amd."]}, "run_times": {"this_property": ["Drawing of randomly displaced supercells: 1 s on 4 vCPUs (Intel Xeon).", "r²SCAN single point, 26 runs: from 19 s (36 atoms, 6 k-points) to 29 s (36 atoms, 9 k-points) on 4 vCPUs (Intel Xeon), summing to 10 min.", "r²SCAN single point, 68 runs: from 4 s (60 atoms, 4 k-points) to 21 s (60 atoms, 2×2×2 k-mesh) on 16 vCPUs, summing to 12 min.", "r²SCAN DFPT permittivity and Born charges with their ground state (12 atoms, 48 k-points, further k-points of its own for the field's response): 7 s on 16 vCPUs (Intel Xeon).", "phono3py and FourPhonon, phonon Boltzmann transport with three-phonon scattering and randomly sampled four-phonon processes, after a fit of force constants to given forces (12 atoms, 847 three-phonon q-points): 2.3 min on 16 vCPUs (Intel Xeon).", "Together these used 4.5 vCPU-hours."]}}